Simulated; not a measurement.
{"material": "amorphous SiO₂/largely crystalline HfO₂ with an oxide layer of 50% Lu and 50% Ti", "family": "dipole layers between amorphous silica and largely crystalline hafnia", "design": {"dopant": "Lu", "codopant": "Ti", "share": 50}, "added_cations_1e14_per_cm2": {"Lu": 3.63, "Ti": 3.63}, "method": "Learned potentials made this structure. NEP89 quenched the two films, and PET-MAD relaxed them, and then, with every mass set to 25 u, melted the middle of the stack at 5000 K, held it at 3200 K for 4.5 ps, cooled it to 1400 K in 9 ps and then to 100 K, and relaxed it. r²SCAN at 500 eV (PAW, Γ point, dipole correction) then relaxed it for up to 12 steps, towards 0.12 eV/Å. Atoms tagged 0 stayed where the potentials put them, and those tagged 2 moved as one body. The undoped stacks' and crystalline oxides' values were calculated beforehand in the DFT code, with the same PAW files. A threshold shift is the vacuum step of a blank, which is the same stack with a layer of HfO₂, less this stack's.", "check_against_measurements": "This method missed its check: for six elements, differences between mean shifts were 0.32 V off, where 0.25 was allowed and predicting no change gives 0.44. That supports a large change's direction, and not its size. The other quantities are unchecked. No measured shift was compared for Lu. Measured with Ti alone, in other stacks: about +0.25 V for 1 nm of its oxide (Maeng et al., Applied Physics Letters 96, 082905, 2010).", "limits": "There is no silicon channel, gate metal or fixed charge, and the layer was put at the interface by hand. The potentials have no explicit long-range electrostatics. PET-MAD's energies favour large dipoles more than r²SCAN's do, so it probably exaggerates differences between layers. The slab's free faces can set its gap. The melt's height is fixed by an assumed volume for each oxide, which the added thickness mostly repeats.", "note": "This is one small glass. Its step scatters from glass to glass by 0.6 to 1.2 V, depending on the layer, so only the mean of many is a prediction. A state's shares are as the DFT code divides it among the atoms, and another division would give other shares.", "zero_of_the_shifts": "The blank only adds HfO₂ to HfO₂, which should shift nothing, yet its vacuum step lies 0.26 ± 0.05 V from that of the stack with no layer, for an unknown cause. So the zero of these shifts is unsure by about that much, and those from the blank were mostly more negative than the measured ones. This layer's mean shift is negative from the blank and positive from the stack with no layer, so the calculation doesn't show which way it moves a threshold.", "threshold_shift_of_all_cells_V": {"mean": -0.128, "standard_error": 0.069, "cells": 127, "mean_from_the_stack_with_no_layer": 0.135}, "r2SCAN": {"vacuum_step_hafnia_less_silica_eV": -2.278, "slab_gap_eV": 2.417, "highest_filled_state_shares": {"O": 0.94, "Si": 0.03, "Hf": 0.0, "Ti": 0.0, "Lu": 0.02}, "lowest_empty_state_shares": {"O": 0.18, "Si": 0.01, "Hf": 0.02, "Ti": 0.79, "Lu": 0.0}, "threshold_shift_V": 0.889, "largest_force_left_eV_per_angstrom": 0.104, "dopants": {"Lu": {"effective_coordination_number": 4.67, "oxygen_bond_angstrom": 2.185, "share_of_its_oxygens_on_Si": 0.62, "share_of_its_oxygens_on_Hf": 0.43}, "Ti": {"effective_coordination_number": 5.29, "oxygen_bond_angstrom": 1.94, "share_of_its_oxygens_on_Si": 0.39, "share_of_its_oxygens_on_Hf": 0.5}}, "Si_O_Si_bridges": 39, "oxygens_on_one_Si": 18, "O_O_bonds": 0}, "structure_from_the_learned_potentials": {"cell_angstrom": [10.5, 10.5, 29.0], "elements": "O O O Si O O Si Si O O O O O O Si O O Si Si O O O Si O O Si Si Si Si O O O Si Si O O O O O O O O O Si O Si O O O O O O Si Si Si O Si O Si O Si O O Si O Si Si O O O O O O O Hf O O O Hf O O O Hf O O O O Hf Hf Hf O Hf Hf Hf O Hf Hf O Hf O Hf Hf O O O Hf Hf O O O O O Hf O O O Hf O O O Hf Hf O Hf O Hf Hf O O O O O O O O O Hf O O O O O O O O Ti Lu O O Lu O O O Lu O O O O Ti Ti Ti O O Lu O O", "tags": "0010101110110011100001100000111101010111100011001100110001111111000011002121222112111212221121211121112122122111121222122221211111122211222212121111111111111111111111", "positions_angstrom": [[1.993, 1.491, 8.908], [4.124, 2.274, 7.511], [4.618, 7.905, 11.853], [9.264, 4.665, 5.987], [8.733, 9.197, 10.475], [5.684, 2.677, 5.48], [6.133, 9.941, 8.865], [2.771, 9.887, 16.403], [8.772, 8.169, 13.027], [8.797, 4.752, 7.541], [4.978, 7.982, 16.089], [0.858, 5.825, 9.809], [2.145, 7.383, 7.971], [10.11, 0.345, 8.663], [5.213, 4.435, 9.941], [5.834, 1.216, 16.45], [3.829, 3.605, 9.559], [0.971, 0.713, 7.901], [4.201, 2.12, 5.905], [4.209, 0.537, 5.543], [8.827, 8.846, 5.996], [3.669, 10.282, 15.112], [10.189, 9.798, 10.003], [0.707, 1.694, 6.618], [6.186, 9.282, 5.976], [2.077, 8.446, 6.738], [9.853, 7.606, 6.306], [4.667, 9.713, 6.364], [6.35, 0.601, 11.787], [7.09, 7.155, 11.307], [6.812, 5.138, 16.442], [6.386, 4.534, 8.817], [0.854, 7.152, 8.936], [1.236, 10.23, 12.582], [7.365, 2.613, 7.61], [5.76, 3.903, 11.361], [4.688, 10.034, 7.952], [5.93, 8.437, 9.47], [2.348, 6.458, 11.824], [0.681, 8.513, 9.841], [6.736, 9.517, 12.192], [10.065, 7.369, 7.933], [2.804, 2.816, 5.332], [7.881, 3.848, 8.528], [6.035, 0.46, 10.152], [9.853, 8.35, 14.234], [1.689, 9.894, 7.343], [1.978, 3.761, 7.609], [1.88, 3.891, 11.417], [4.834, 6.044, 10.104], [3.549, 8.567, 6.063], [7.71, 10.076, 8.0], [5.6, 7.344, 10.612], [1.25, 5.339, 11.323], [2.926, 2.761, 8.478], [8.186, 3.61, 5.314], [1.425, 3.113, 6.224], [0.297, 0.058, 11.289], [7.938, 8.505, 11.695], [10.485, 5.448, 12.336], [5.965, 5.126, 15.02], [2.375, 9.114, 12.219], [0.371, 9.52, 13.773], [3.076, 7.7, 12.463], [9.304, 6.249, 5.57], [7.235, 2.443, 5.988], [7.643, 9.903, 6.389], [7.726, 0.898, 5.698], [8.521, 3.58, 9.965], [9.862, 4.756, 15.994], [0.268, 4.088, 5.653], [0.856, 7.983, 5.755], [8.377, 4.908, 23.634], [9.121, 8.453, 19.967], [1.833, 3.155, 23.258], [1.378, 0.14, 16.753], [8.375, 1.409, 23.63], [0.361, 10.156, 21.873], [9.748, 8.405, 22.159], [4.278, 1.134, 19.892], [6.918, 9.696, 17.992], [0.359, 3.157, 21.871], [5.321, 8.389, 18.036], [9.469, 10.335, 17.886], [9.151, 8.937, 15.622], [3.084, 10.163, 21.675], [4.347, 8.468, 19.906], [1.834, 10.156, 23.26], [1.834, 6.655, 23.254], [7.084, 6.656, 23.262], [3.776, 2.504, 14.989], [5.647, 5.086, 18.391], [4.5, 8.408, 22.156], [2.854, 10.141, 19.642], [3.128, 8.408, 23.626], [8.264, 10.317, 19.573], [8.42, 6.548, 19.554], [6.664, 7.012, 18.559], [7.08, 3.155, 23.259], [1.757, 8.411, 19.129], [8.129, 3.157, 19.588], [0.245, 4.828, 17.891], [0.685, 1.407, 23.686], [7.568, 1.555, 12.093], [3.128, 4.905, 23.624], [9.747, 1.406, 22.159], [5.294, 1.813, 18.287], [5.936, 8.41, 23.686], [5.61, 3.155, 21.868], [6.489, 10.071, 14.762], [9.476, 1.425, 19.968], [1.438, 3.068, 17.153], [7.786, 10.414, 16.198], [3.086, 6.658, 21.67], [4.089, 6.624, 17.874], [5.612, 6.658, 21.872], [4.495, 1.405, 22.159], [0.687, 4.909, 23.684], [9.037, 3.924, 13.829], [8.335, 10.156, 21.675], [7.083, 10.156, 23.258], [9.746, 4.906, 22.159], [8.378, 8.406, 23.632], [8.236, 3.588, 15.652], [0.687, 8.403, 23.685], [2.92, 6.622, 19.597], [0.291, 1.482, 17.967], [6.94, 1.361, 19.564], [9.467, 3.152, 18.019], [1.621, 5.308, 19.198], [6.652, 3.277, 18.136], [8.334, 6.656, 21.676], [0.362, 6.656, 21.864], [5.936, 4.906, 23.683], [7.096, 4.944, 19.819], [9.772, 6.658, 17.99], [4.499, 4.906, 22.154], [5.934, 1.406, 23.685], [3.081, 3.152, 21.671], [3.126, 1.408, 23.634], [4.407, 5.192, 19.989], [8.332, 3.16, 21.674], [4.176, 3.481, 17.613], [5.614, 10.157, 21.866], [1.881, 1.089, 13.058], [4.968, 1.042, 14.765], [0.225, 8.518, 17.482], [3.452, 7.453, 14.043], [2.093, 5.563, 16.521], [7.778, 3.58, 11.925], [2.222, 8.334, 16.356], [4.349, 5.175, 15.429], [6.32, 6.37, 14.091], [5.577, 8.279, 13.979], [5.1, 0.989, 12.843], [8.625, 1.65, 15.899], [1.662, 4.096, 14.35], [1.494, 0.995, 19.36], [0.07, 5.054, 14.171], [3.37, 6.803, 15.92], [2.903, 3.768, 16.198], [3.806, 10.062, 17.719], [0.067, 6.954, 14.601], [2.786, 2.862, 12.934], [9.575, 4.853, 19.929], [6.508, 3.688, 14.45]]}, "structure_after_r2SCAN": {"cell_angstrom": [10.5, 10.5, 29.0], "elements": "O O O Si O O Si Si O O O O O O Si O O Si Si O O O Si O O Si Si Si Si O O O Si Si O O O O O O O O O Si O Si O O O O O O Si Si Si O Si O Si O Si O O Si O Si Si O O O O O O O Hf O O O Hf O O O Hf O O O O Hf Hf Hf O Hf Hf Hf O Hf Hf O Hf O Hf Hf O O O Hf Hf O O O O O Hf O O O Hf O O O Hf Hf O Hf O Hf Hf O O O O O O O O O Hf O O O O O O O O Ti Lu O O Lu O O O Lu O O O O Ti Ti Ti O O Lu O O", "tags": "0010101110110011100001100000111101010111100011001100110001111111000011002121222112111212221121211121112122122111121222122221211111122211222212121111111111111111111111", "positions_angstrom": [[1.993, 1.491, 8.908], [4.124, 2.274, 7.511], [4.675, 7.971, 11.646], [9.264, 4.665, 5.987], [8.759, 9.185, 10.344], [5.684, 2.677, 5.48], [6.161, 9.919, 8.79], [2.938, 9.948, 16.102], [8.94, 8.162, 12.846], [8.797, 4.752, 7.541], [5.118, 8.068, 15.801], [0.837, 5.773, 9.71], [2.145, 7.383, 7.971], [10.11, 0.345, 8.663], [5.214, 4.402, 9.94], [6.014, 1.312, 16.176], [3.835, 3.562, 9.585], [0.971, 0.713, 7.901], [4.201, 2.12, 5.905], [4.209, 0.537, 5.543], [8.827, 8.846, 5.996], [3.824, 10.298, 14.795], [10.218, 9.794, 9.962], [0.707, 1.694, 6.618], [6.186, 9.282, 5.976], [2.077, 8.446, 6.738], [9.853, 7.606, 6.306], [4.667, 9.713, 6.364], [6.479, 0.585, 11.636], [7.162, 7.128, 11.161], [6.949, 5.338, 16.122], [6.385, 4.505, 8.83], [0.854, 7.152, 8.936], [1.352, 10.302, 12.43], [7.365, 2.613, 7.61], [5.69, 3.848, 11.384], [4.688, 10.034, 7.952], [5.994, 8.386, 9.317], [2.429, 6.478, 11.614], [0.701, 8.493, 9.859], [6.839, 9.498, 12.052], [10.065, 7.369, 7.933], [2.804, 2.816, 5.332], [7.881, 3.848, 8.528], [6.084, 0.449, 10.055], [10.025, 8.379, 14.044], [1.689, 9.894, 7.343], [1.978, 3.761, 7.609], [1.892, 3.892, 11.306], [4.862, 6.012, 10.065], [3.549, 8.567, 6.063], [7.71, 10.076, 8.0], [5.671, 7.321, 10.471], [1.3, 5.349, 11.204], [2.926, 2.761, 8.478], [8.186, 3.61, 5.314], [1.425, 3.113, 6.224], [0.309, 0.099, 11.224], [8.024, 8.459, 11.563], [10.565, 5.532, 12.228], [6.112, 5.253, 14.707], [2.439, 9.159, 11.994], [0.527, 9.591, 13.651], [3.133, 7.745, 12.234], [9.304, 6.249, 5.57], [7.235, 2.443, 5.988], [7.643, 9.903, 6.389], [7.726, 0.898, 5.698], [8.53, 3.603, 9.96], [10.019, 4.867, 15.784], [0.268, 4.088, 5.653], [0.856, 7.983, 5.755], [8.662, 5.037, 23.288], [9.386, 8.584, 19.596], [2.118, 3.284, 22.912], [1.581, 0.258, 16.431], [8.66, 1.538, 23.284], [0.646, 10.285, 21.527], [10.032, 8.534, 21.813], [4.549, 1.239, 19.551], [7.113, 9.824, 17.71], [0.644, 3.286, 21.525], [5.543, 8.495, 17.714], [9.677, 10.471, 17.566], [9.287, 8.962, 15.411], [3.369, 10.292, 21.329], [4.62, 8.588, 19.582], [2.118, 10.285, 22.914], [2.118, 6.784, 22.908], [7.369, 6.785, 22.916], [3.976, 2.555, 14.736], [5.88, 5.201, 18.048], [4.784, 8.537, 21.81], [3.109, 10.259, 19.31], [3.412, 8.537, 23.28], [8.492, 10.456, 19.245], [8.655, 6.672, 19.214], [6.908, 7.14, 18.229], [7.365, 3.284, 22.913], [2.0, 8.518, 18.862], [8.392, 3.281, 19.248], [0.524, 4.93, 17.628], [0.97, 1.536, 23.34], [7.684, 1.538, 11.984], [3.413, 5.034, 23.279], [10.032, 1.535, 21.813], [5.546, 1.994, 17.964], [6.221, 8.539, 23.341], [5.894, 3.284, 21.522], [6.634, 10.139, 14.533], [9.738, 1.54, 19.64], [1.688, 3.165, 16.88], [7.982, 10.499, 15.911], [3.371, 6.787, 21.324], [4.309, 6.711, 17.572], [5.897, 6.787, 21.526], [4.78, 1.534, 21.813], [0.971, 5.038, 23.338], [9.245, 3.926, 13.69], [8.62, 10.285, 21.329], [7.368, 10.285, 22.913], [10.03, 5.036, 21.813], [8.663, 8.535, 23.286], [8.394, 3.7, 15.499], [0.972, 8.532, 23.339], [3.162, 6.731, 19.28], [0.533, 1.587, 17.653], [7.198, 1.53, 19.242], [9.726, 3.253, 17.702], [1.87, 5.398, 18.97], [6.986, 3.408, 17.705], [8.619, 6.785, 21.33], [0.647, 6.784, 21.519], [6.22, 5.035, 23.337], [7.348, 5.048, 19.463], [10.025, 6.748, 17.694], [4.783, 5.035, 21.808], [6.218, 1.534, 23.339], [3.366, 3.281, 21.326], [3.411, 1.537, 23.288], [4.674, 5.314, 19.675], [8.616, 3.289, 21.329], [4.449, 3.621, 17.311], [5.899, 10.286, 21.52], [2.077, 1.149, 12.833], [5.127, 1.067, 14.523], [0.406, 8.626, 17.254], [3.511, 7.505, 13.814], [2.255, 5.658, 16.29], [7.808, 3.588, 11.925], [2.371, 8.409, 16.115], [4.495, 5.258, 15.111], [6.414, 6.49, 13.761], [5.631, 8.392, 13.72], [5.202, 0.993, 12.63], [8.759, 1.751, 15.636], [1.917, 4.142, 14.166], [1.747, 1.099, 19.036], [0.27, 5.084, 14.015], [3.518, 6.892, 15.65], [3.086, 3.867, 15.845], [3.993, 10.122, 17.39], [0.278, 7.009, 14.418], [3.088, 2.887, 12.618], [9.827, 4.975, 19.602], [6.702, 3.815, 14.181]]}, "run_times": ["melt and quench of 2 cells with the learned potential PET-MAD, 64 runs (166 atoms): 2,174 to 5,168 s each on 4 vCPUs (AMD EPYC, Intel Xeon).", "r²SCAN relaxation, 128 runs (166 atoms): 127 to 1,199 s each on 16 vCPUs (AMD EPYC, Intel Xeon).", "HSE06 single point, 3 runs (166 atoms): 508 to 997 s each on 16 vCPUs (AMD EPYC, Intel Xeon)."]}